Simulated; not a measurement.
{"formula": "Zr3IrAl3", "space_group": "Cmcm", "property": "Bader charges", "method": {"name": "r²SCAN, with Bader's analysis of an all-electron density by linearised augmented plane waves (LAPW), on the structure that was relaxed by PAW", "program": "The DFT code, after a first analysis in the DFT code", "known_error": "LAPW is used since a first analysis by PAW showed a very flat density between the atoms. There a small change of the density can create, remove or multiply the electrons outside the atoms, and the DFT code warns that even a small error or strain can change an atom's charge by over 1 e. We give no figure for LAPW's own error, and these values are for one functional, one volume and one k-mesh, and for its default basis. A larger basis can still change or remove a faint maximum."}, "notes": ["Sites are numbered by element in the order of the structure's list, and are given only where an element's atoms differ by 0.05 e or more.", "A Bader charge is not an oxidation state: in a salt it's usually smaller, and in an alloy it also counts how the atoms share the space.", "Our own script averages the atoms' charges, and gives any maximum of the density on a bond between two like atoms of a non-metal or metalloid to those atoms.", "Electrons between the atoms, as in an electride, count as an atom's unless the density has a maximum there.", "The values leave out spin–orbit coupling."], "structure": {"cell": {"a": 3.46, "b": 10.677, "c": 14.095}, "sites": [["Zr", "4c", 0, 0.0036, 0.25], ["Zr", "8f", 0, 0.3113, 0.5919], ["Ir", "4a", 0, 0, 0], ["Al", "4c", 0, 0.2693, 0.25], ["Al", "8f", 0, 0.4093, 0.1028]], "relaxed_in": "r²SCAN", "starting_structure": "a calculated one from the Alexandria database"}, "values": {"mean_charges_e": {"Zr": 1.23, "Ir": -3.37, "Al": -0.1}, "charges_of_unlike_sites_e": {"Zr1": 1.07, "Zr2": 1.3, "Al1": -0.44, "Al2": 0.07}, "mean_basin_volumes_Å3": {"Zr": 16.7, "Ir": 30.8, "Al": 16.4}}, "ground_state": {"method": "r²SCAN", "program": "dft", "energy_above_hull_meV_per_atom": 116, "magnetic_order": "none"}, "notes_on_the_results": {"notes": ["LAPW finds no maxima of the density that belong to no atom, but a small change of the density could create some.", "A run by PAW on the same build, with a cutoff of 700 eV, has no electrons outside the atoms, and the same charges within 0.02 e."]}, "run_times": {"this_property": ["r²SCAN single point with Bader charges (14 atoms, 384 k-points): 24 s on 16 vCPUs (AMD EPYC).", "r²SCAN all-electron LAPW single point with Bader charges (14 atoms, 384 k-points): 5.2 min on 4 vCPUs (Intel Xeon).", "r²SCAN single point with Bader charges (14 atoms, 384 k-points, 700 eV cutoff): 62 s on 4 vCPUs (Intel Xeon).", "Together these used 31 vCPU-minutes."]}}